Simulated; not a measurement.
{"film": "amorphous In–Ga oxide (In:Ga = 1:5)", "defect": "an oxygen vacancy", "method": "Plane-wave PAW DFT in VASP 6.6.1, with the potentials In_d, Ga_d_GW, Zn, O and H, at 450 eV, in a periodic amorphous cell of about 72 metal atoms, made self-consistent at the one k-point (¼, ¼, ¼). Each run begins with a rough one in PBEsol, which in a charged cell gives a BRMIX warning, as it starts from neutral atoms. Every run is a single point at a structure that r²SCAN relaxed in our DFT code, in a cell that a learned potential had quenched. A defect's structure is a minimum from a search about one site. It needn't be the lowest there, nor its charge the stable one. The cell has one defect for about 100 O, and a uniform background cancels any charge. Its O are matched to the perfect film's by the least movement, which also names any vacant site, and a distance from the defect is from the nearest of that site and its H. r²SCAN and LAK are meta-GGAs, and HSE06 is a screened hybrid. A shift is a core electron's binding energy, as XPS sees it, less its element's mean in the perfect cell. An initial-state shift has no hole, and is that of the depth of r²SCAN's 1s level, for the metals too. A shift with the hole comes from the cost in total energy of taking an electron from one atom's O 1s, In 3d, Ga 2p or Zn 2p shell and out of the cell, while the valence electrons relax, without spin, and the atoms and the other core electrons are held. That cost less the 1s level's depth is set against its mean over eight O, or two atoms of that metal, drawn at random from the perfect cell, and the difference is added to the initial-state shift. A defect's cell is aligned with the perfect one on the levels of the half of the atoms that lie furthest from the defect. The atoms described are any hydroxyl's O, the nearest metal to any H on metal and, where electrons are trapped, the nearby metal or pair of metals whose spheres gain most s electrons in r²SCAN. Beside an H, those must also match the metals that hold the electrons in our DFT code. If that leaves no O or no metal, the most changed one is added, which is that within 4 Å whose 1s level the defect moves most, up or down. In, Ga and Zn count as bonded to O within 2.65, 2.35 and 2.5 Å, and to H within 2.45, 2.2 and 2.25, and H to O within 1.3.", "film's_making": "The film is modelled by 8 cubic, periodic and stoichiometric cells of 180 atoms, with no surface and no hydrogen of their own. A learned potential cooled each from a melt, at 10 K/ps from 1,900 to 700 K, at no pressure. r²SCAN relaxed the cells to zero pressure, though a cube keeps a shear stress of about 1 GPa, and aged them: it put a vacancy (neutral, and +2) or a proton at each O, or a hydride beside each metal atom, relaxed, undid that and relaxed again, and kept any form that was over 0.04 eV lower with no O–O or metal–metal bond. A wider search can still find lower ones. A sputtered or ALD film isn't made so, and its structure may differ.", "known_errors": "An initial-state shift can have the wrong sign beside a defect: in our first 450 or so defects, r²SCAN's hole added 0.4 to 1.0 eV at a hydroxyl, and took 0.3 to 1.0 eV from a metal with trapped electrons, 0.2 ± 0.1 from a hydride's metal and 0.1 ± 0.2 from an O beside a vacancy. Beside a charged defect that was alone, with no free carriers, the shifts would be roughly 0.2 eV higher for each positive charge and lower for each negative one, which can be 100% of them, and that isn't added. The few drawn atoms leave the zero of the shifts with a hole unsure by about 0.04 eV, or 8% of a shift of 0.5 eV. In five defects' cells, a cutoff of 600 eV or four k-points moved r²SCAN's shifts by at most 0.01 eV, or 2% of their mean size. Between gases, such shifts were within about 5% of those of PySCF with all electrons, though each metal had only two or three gases. No larger cell was tried, and no second code has repeated a film.", "lab_check": "Against hydroxyls' measured O 1s shifts in eight crystalline hydroxides and oxyhydroxides, r²SCAN's were 14% (0.16 eV) off on average, mostly too small, which passes our bar of 25%. LAK's and HSE06's were 12% off. In amorphous InGaZnO₄, ZnGa₂O₄ and ZnAl₂O₄, seven separations of O 1s from a metal's line, less the same in that metal's own oxide, were 92% (0.23 eV) off in r²SCAN, which misses that bar, though the sources themselves scatter by 0.1 to 0.3 eV. The shifts of metal–metal bonds in GaSe and InSe had the right sign and were 33% too small, but are too few for a test. No shift at a vacancy or a hydride was checked.", "series": "XPS shifts: oxygen vacancies in amorphous In–Ga oxide (In:Ga = 1:5)", "cell": {"name": "cell 1, site 114", "atoms_with_no_defect": "In12 Ga60 O108", "side_Å": 12.97, "film's_density_g/cm³": 5.5}, "charge": "+2", "metals_about_the_vacant_site_in_the_perfect_film": "Ga3", "atoms_within_4_Å_of_the_defect_or_described_below,_by_their_numbers_in_this_cell,_xyz_in_Å": "the vacant site: 0.00 0.00 0.00; O 120: 1.29 0.75 0.79; Ga 36: 1.48 -0.26 -0.83; O 87: -0.01 -0.13 -1.92; Ga 38: 0.19 0.03 2.11; Ga 52: -1.46 0.88 -1.34; O 146: 1.01 -2.04 -0.58; Ga 12: -0.73 -1.90 -1.34; O 104: -2.19 -0.82 -0.76; O 108: -0.43 2.45 -1.21; O 114: -1.58 0.38 2.36; O 172: 0.30 -1.86 2.31; Ga 19: 1.54 2.72 0.49; O 92: -2.66 1.75 -0.08; O 142: -1.29 -3.22 -0.02; O 148: 2.11 2.51 -1.25; O 130: 3.10 -0.14 -1.63; O 99: 0.04 3.25 1.36; Ga 39: -0.23 -3.41 1.48; In 3: -3.61 0.42 1.18; O 147: 1.30 0.04 3.67", "about_this_form": ["A wider search in r²SCAN has since found a lower form at this site and charge."], "atoms": [{"line": "O 1s of atom 120", "is": "the most changed O within 4 Å", "neighbours_(and_how_many_O_each_metal_has)": "Ga at 1.87 Å (4 O), Ga at 1.93 Å (4 O), Ga at 2.01 Å (4 O)", "from_the_defect_Å": 1.69, "in_the_perfect_film": "Ga at 1.85 Å (4 O), Ga at 1.93 Å (5 O), Ga at 1.96 Å (5 O)", "moved_from_there_Å": 1.06, "initial-state_shift_in_r²SCAN_eV": 1.1, "of_which_the_change_from_the_perfect_film_eV": 1.36, "shift_with_the_hole_eV": {"r²SCAN": 0.97, "LAK": 1.0, "HSE06": 1.01}}, {"line": "Ga 2p of atom 38", "is": "the most changed metal within 4 Å", "neighbours": "O at 1.82, 1.87, 1.90 and 1.92 Å; nearest metal Ga at 2.80 Å", "from_the_defect_Å": 2.12, "in_the_perfect_film": "O at 1.89, 1.90, 1.96, 1.97 and 2.05 Å; nearest metal Ga at 2.89 Å", "moved_from_there_Å": 0.24, "initial-state_shift_in_r²SCAN_eV": 0.82, "of_which_the_change_from_the_perfect_film_eV": 0.88, "shift_with_the_hole_eV": {"r²SCAN": 0.86, "LAK": 0.85, "HSE06": 0.92}}], "other_atoms_within_4_Å": {"columns": "the atom (and its neighbours), its distance from the defect in Å, its initial-state shift in r²SCAN, and the change in that from the perfect film, in eV", "rows": ["Ga 36 (4 O) 1.72 0.16 0.06", "O 87 (Ga3) 1.92 -0.22 -0.30", "Ga 52 (5 O, was 6 O) 2.17 -0.24 0.16", "O 146 (InGa2) 2.35 -0.07 0.04", "Ga 12 (5 O, was 4 O) 2.44 -0.48 -0.23", "O 104 (Ga3) 2.46 -0.10 0.04", "O 108 (InGa2) 2.77 -0.42 0.45", "O 114 (InGa2) 2.87 0.47 0.53", "O 172 (Ga3) 2.98 0.70 0.51", "Ga 19 (4 O) 3.16 0.64 0.77", "O 92 (In2Ga2) 3.18 0.27 0.18", "O 142 (Ga3) 3.47 -0.06 -0.15", "O 148 (Ga3) 3.51 0.22 0.20", "O 130 (InGa2) 3.51 0.39 -0.18", "O 99 (InGa2) 3.52 -0.09 0.26", "Ga 39 (4 O) 3.73 -0.11 0.10", "In 3 (5 O) 3.82 0.42 0.10", "O 147 (Ga3) 3.90 0.97 1.24"]}, "initial-state_shifts_in_r²SCAN_of_the_cell's_107_O": {"mean_change_from_the_perfect_film_of_the_13_within_4_Å_eV": 0.32, "greatest_eV": {"here": 1.1, "at_the_same_sites_in_the_perfect_film": 0.75}, "number_over_+0.8_eV": {"here": 5, "at_the_same_sites_in_the_perfect_film": 0}}, "rough_addition_to_the_shifts_beside_the_defect_if_it_were_alone,_with_no_background_or_free_carriers,_as_a_point_charge_in_the_film's_calculated_static_permittivity_eV": 0.44, "mean_seconds_for_one_hole_on_16_vCPUs,_with_the_last_two_starting_from_r²SCAN's_orbitals": {"the start in PBEsol": 310, "r²SCAN": 496, "LAK": 530, "HSE06": 3885}, "run_times": ["r²SCAN ground state, with core levels and field gradients, in VASP, 2 runs (179 to 180 atoms): 571 to 590 s each on 16 vCPUs (Intel Xeon).", "single points with a core hole in r²SCAN, then LAK, then HSE06, in VASP, 2 runs (179 atoms): 5,202 to 5,246 s each on 16 vCPUs (AMD EPYC).", "LAK ground state, with core levels and field gradients, in VASP (179 atoms): 992 s on 16 vCPUs (AMD EPYC).", "HSE06 ground state, with core levels and field gradients, in VASP (179 atoms): 3,277 s on 16 vCPUs (Intel Xeon)."]}